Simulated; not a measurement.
{"formula": "KCoTiS3", "space_group": "P2_1/m", "property": "magnetic ground state among collinear orders", "method": {"name": "r²SCAN", "program": "dft", "known_error": "On insulators without a U in our tests, it told rightly whether a magnet has a net moment or is an antiferromagnet in 124 of 135, missed measured ordered moments by 0.4 μB on average, and gave an order to 9 of 22 that really have none. Its competing phases and elements may have used any of our builds. Put on one zero, their energies agreed within 0.13 meV per atom in nine of ten, but about one magnetic run in fifty ended in another state."}, "notes": ["The moments are spins alone, and a site's is that within a sphere whose radius is about 0.4 of its atom's shortest bond.", "r²SCAN's large moments can open a gap in a chalcogenide or pnictide of Fe, Co or Ni that is really a metal, as FeSe is, though a real gap may also be over twice as wide."], "caution": "Some of these results are doubtful; see the notes after them.", "structure": {"cell": {"a": 8.294, "b": 3.568, "c": 9.106, "beta": 113.16}, "sites": [["K", "2e", 0.2325, 0.25, 0.2504], ["Co", "2e", 0.0788, 0.25, 0.61], ["Ti", "2e", 0.6876, 0.25, 0.16], ["S", "2e", 0.1213, 0.25, 0.867], ["S", "2e", 0.528, 0.25, 0.8606], ["S", "2e", 0.7802, 0.25, 0.4473]], "relaxed_in": "r²SCAN", "starting_structure": "a calculated one from the Alexandria database"}, "values": {"magnetic_order": "antiferromagnetic", "kind_of_order_is_decided_in_this_method": true, "net_moment_μB_per_formula_unit": 0.0, "site_moments_μB": {"Co": [1.74, -1.74], "Ti": [0.16, -0.16]}, "list_of_orders": [{"order": "parallel spins", "energy_meV_per_magnetic_atom": 0}, {"order": "spins opposed in none of the Co–Co pairs at 2.53 Å, none at 7.98 Å and all at 8.08 Å", "energy_meV_per_magnetic_atom": 0.1}, {"order": "spins opposed in none of the Co–Co pairs at 2.53 Å, all at 7.98 Å and all at 8.08 Å", "energy_meV_per_magnetic_atom": 8.5}, {"order": "spins opposed in none of the Co–Co pairs at 2.53 Å, all at 7.98 Å and none at 8.08 Å", "energy_meV_per_magnetic_atom": 8.5}, {"order": "the ground state's order (spins opposed in all of the Co–Co pairs at 2.53 Å, all at 7.98 Å and all at 8.08 Å)", "energy_meV_per_magnetic_atom": 16.8}]}, "ground_state": {"method": "r²SCAN", "program": "dft", "energy_above_hull_meV_per_atom": 0}, "notes_on_the_results": {"notes": ["By their coarse meshes of k-points, the list's energies can be several meV off.", "Spins are opposed in all of the Co–Co pairs at 2.62 Å and in none at 3.57 Å. The spins form alternating (001) layers, 1.8 to 6.5 Å apart.", "This is the lowest state found from 11 collinear starts. The list's distances and energies, per Co, are from rougher runs with fewer k-points, on the structure relaxed from parallel spins. With the two compared states relaxed and with the full k-points, this state lies 13.2 meV per Co below parallel spins. The list leaves out further states, from +10.2 up. In the list, the states at 0, +0.1 and +8.5 are metals.", "This order ends lower than in the list, after a relaxation that shifts atoms by up to 0.09 Å."]}}